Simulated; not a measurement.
{"step": "N(CH3)3* → CH3N(CH2)CH3* + H*", "face": "Ir(111)", "about": "Part of a network of reactions for the thermal atomic layer deposition of Ir on itself. The slab was cut from the crystal at rev-vdW-DF2's lattice (a = 3.859 Å), and is 11.1 Å thick, with its lowest 67% of atoms held. In rev-vdW-DF2's tests of this slab with Cl, CO and an adatom, a finer k-mesh than the energies' moved an energy of adsorption by up to 0.02 eV (1.0%), a wider cell (where the site was the same) by 0.05 eV (2.3%), and more held layers by 0.06 eV (2.9%), where the percentages are of those energies' mean size.", "method": "Plane-wave PAW DFT in our DFT code. rev-vdW-DF2 made the structures and vibrations, from starts that learned potentials proposed, and r²SCAN+rVV10, optB88-vdW and RPBE are single points on those structures. optB88-vdW is close kin to rev-vdW-DF2, so their agreement shows little, and RPBE has no dispersion, so it binds large fragments too weakly. A star marks what is adsorbed. Each fragment is alone in its cell on a clean face, where a film that grows is crowded and rough. Energies are electronic, with no zero-point energy unless they say so. The slab is Ir96, with its lowest 64 atoms held, in a cell of 1.03 nm² by 27.5 Å, with a dipole correction. Its k-mesh is 2×2 shifted for structures and 3×3 shifted for energies, which are extrapolated from a Gaussian smearing of 0.2 eV. Each energy had a search for lower electronic states. rev-vdW-DF2's also tested for a magnet, and the other methods have spin only where it found one. Wavenumbers are with the slab held still, so by the reduced mass the stretch of a bond to one of its atoms is too low, by up to about half where that atom is much the lighter. Reactants and products are each at their lowest found, and apart, from runs that aren't among those timed here. Free molecules and solids were relaxed in rev-vdW-DF2 too, in cells and meshes of their own, and each method has one cutoff for them and the slab. Atoms count as bonded within 1.22 times the sum of their covalent radii plus 0.1 Å, and hollows of different stacking aren't told apart.", "search": "The learned potential PET-MAD began 18 scans and 40 guesses with the bonds half made, and refined the lowest, which it also tried at 24 other places. Another learned potential climbed from 32 copies of the lowest tops. DFT tried 1 of the lowest paths, and a lower one may exist. Moves between sites and conformers are taken to be faster than the step. One calculator jumped between all these structures, which is the likely cause of any warning on its trajectory's energy.", "known_errors": ["Against 15 barriers of small molecules on Ru, Rh, Ir and NiAl, derived from measurements (three are those of functionals that match molecular beams, one of them RPBE), the mean absolute error was 0.41 eV (46% of the mean size) in rev-vdW-DF2, 0.50 (55%) in r²SCAN+rVV10, 0.35 (39%) in optB88-vdW and 0.16 (18%) in RPBE. On average rev-vdW-DF2 put the 7 from the gas 0.56 eV (77%) too low, the 5 splittings on the surface 0.29 eV (31%) too low and the 3 recombinations 0.28 eV (22%) too high. In rev-vdW-DF2, 29 differences between them of over 0.2 eV (0.87 on average) were 58% off, and 86% had the right sign. So rev-vdW-DF2 missed our pass mark (0.2 eV and 25%, with differences under 50% off and 85% right in sign). RPBE met it. Trends between faces are barely tested. No measured case had a halogen, a precursor or a large ligand, or was on Mo or a silicide.", "A random 162 steps were searched again on PET-MAD alone, about three times as hard and from another seed. In rev-vdW-DF2 its top was over 0.1 eV lower (about 14% of a typical barrier) in 24, and that much higher in 11. Only 10 of the lower ones were converged saddles that lead to the products, and those were at most 0.5 eV lower.", "As a test of the program alone, VASP made r²SCAN+rVV10 single points on the same structures for 1099 steps of smaller fragments without spin. Its barriers differed from our DFT code's by a mean 0.004 eV (0.6% of their mean size), and by at most 0.03."], "outcome": "The top is a saddle that was converged on DFT's forces, with a negative curvature along its mode. DFT relaxations from its two sides gave the structures before and after it. Those could stop at 0.05 eV/Å, so either may be a shelf and no true minimum.", "top_above_the_reactants_eV": {"rev-vdW-DF2": 0.77, "r²SCAN+rVV10": 0.73, "optB88-vdW": 0.88, "RPBE": 0.9, "range": "0.17 eV, 21% of their mean size (0.15 eV without RPBE)"}, "top_above_the_free_molecule_eV": {"rev-vdW-DF2": -0.65, "r²SCAN+rVV10": -0.99, "optB88-vdW": -0.59, "RPBE": 0.74, "range": "1.73 eV, 233% of their mean size (0.40 eV without RPBE)", "signs": "differ, but only by RPBE's"}, "reaction_energy_eV": {"rev-vdW-DF2": -0.29, "r²SCAN+rVV10": -0.38, "optB88-vdW": -0.23, "RPBE": -0.16, "range": "0.22 eV, 83% of their mean size (0.15 eV without RPBE)", "signs": "agree"}, "rates": {"about": "By transition-state theory, at kT/h over the highest in free energy of the top and the two sides, with no tunnelling, diffusion or count of equivalent paths. Where two fragments meet, a constant is per site, and is to be multiplied by both coverages. The adsorbate's atoms vibrate harmonically on a rigid slab, with imaginary modes and those under 50 cm⁻¹ raised to that, which understates the entropy of what is loosely bound.", "°C": [200, 300, 400], "forward": {"rev-vdW-DF2_zero_point_change_to_the_top_eV": -0.15, "rev-vdW-DF2_prefactor_over_the_top_at_300_°C_per_s": "3.5e+12", "log10_rate_constant_per_s": {"rev-vdW-DF2": [5.9, 7.1, 7.9], "r²SCAN+rVV10": [6.3, 7.4, 8.3], "optB88-vdW": [4.7, 6.1, 7.1], "RPBE": [4.5, 6.0, 7.0], "range": [1.8, 1.4, 1.3], "range_without_RPBE": [1.6, 1.3, 1.2]}}, "backward": {"rev-vdW-DF2_zero_point_change_to_the_top_eV": -0.03, "rev-vdW-DF2_prefactor_over_the_top_at_300_°C_per_s": "6.7e+12", "log10_rate_constant_per_s": {"rev-vdW-DF2": [1.8, 3.7, 5.1], "r²SCAN+rVV10": [1.3, 3.4, 4.8], "optB88-vdW": [1.3, 3.3, 4.8], "RPBE": [1.8, 3.8, 5.1], "range": [0.5, 0.5, 0.3], "range_without_RPBE": [0.5, 0.4, 0.3]}}, "from_the_gas": {"about": "Of an ideal gas that is trapped at every collision, and then either leaves or takes this step, on 15 sites a nm².", "collisions_per_site_and_s_at_10_Pa": [11000.0, 9500.0, 8800.0], "log10_chance_per_collision": {"rev-vdW-DF2": [0.0, 0.0, -0.1], "r²SCAN+rVV10": [0.0, 0.0, 0.0], "optB88-vdW": [0.0, -0.1, -0.2], "RPBE": [-12.1, -10.8, -9.8], "range": [12.1, 10.8, 9.8], "range_without_RPBE": [0.0, 0.1, 0.2]}}}, "in_rev-vdW-DF2": {"apart": {"N(CH3)3*": "N to 1 Ir", "CH3N(CH2)CH3*": "C to 1 Ir; N to 1 Ir", "H*": "H to 1 Ir"}, "along_the_path": {"before": {"eV_against_the_top_on_the_structures_mesh": -0.77, "parting_C10–H13_Å": 1.1, "bonded": "N to 1 Ir"}, "top": {"eV_against_the_top_on_the_structures_mesh": 0.0, "parting_C10–H13_Å": 1.43, "bonded": "N to 1 Ir; C to 1 Ir; H to 1 Ir"}, "after": {"eV_against_the_top_on_the_structures_mesh": -0.9, "parting_C10–H13_Å": 2.6, "bonded": "N to 1 Ir; C to 1 Ir; H to 3 Ir"}}, "at_the_top": {"bonds_to_the_slab_Å": {"N5–Ir(s)": [2.22], "C10–Ir(s)": [2.28], "H13–Ir(s)": [1.65]}, "own_bonds_Å": {"C1–N5": 1.49, "N5–C6": 1.49, "N5–C10": 1.49}, "bader_charge_e": 0.21, "bader_charges_e": {"C1": 0.28, "N5": -0.88, "C6": 0.28, "C10": 0.15}, "work_function_eV": {"clean": 5.75, "with_it": 4.24}, "d_band_centre_of_the_bonded_atoms_when_clean_eV": -2.13, "largest_move_of_a_slab_atom_Å": 0.15, "wavenumbers_cm-1": "793i 87 116 128 231 250 298 311 333 385 441 471 619 795 823 936 978 1071 1081 1146 1190 1209 1227 1376 1387 1407 1409 1420 1431 1439 2015 2885 2890 2913 2956 2998 3012 3028 3037", "structure_Å": "C1 0.00 0.00 2.92; H2 -1.06 0.26 2.81; H3 0.61 0.78 2.44; H4 0.27 -0.07 3.99; N5 0.26 -1.31 2.27; C6 -0.47 -2.36 3.04; H7 -0.12 -2.35 4.08; H8 -1.54 -2.14 2.99; H9 -0.29 -3.34 2.58; C10 1.72 -1.60 2.30; H11 2.16 -1.16 3.22; H12 1.90 -2.68 2.34; H13 2.62 -0.69 1.66; Ir(s) -0.27 -1.32 0.11; Ir(s) 2.45 -1.33 0.15"}}, "notes": ["No barrier was sought between the gas and its adsorbed state."], "run_times": ["a search for a fragment's poses with the learned potential PET-MAD (109 atoms): 875 s on 16 vCPUs (Intel Xeon).", "a search for a step's saddles with the learned potential PET-MAD (109 atoms): 1,435 s on 16 vCPUs (AMD EPYC).", "rev-vdW-DF2 search for a saddle and its ends in our DFT code, with the learned potential PET-MAD choosing the steps (109 atoms): 641 s on 16 vCPUs (AMD EPYC).", "rev-vdW-DF2 relaxation of a slab in our DFT code (96 atoms): 58 s on 16 vCPUs (AMD EPYC).", "rev-vdW-DF2 single point on a slab in our DFT code, with a search for lower electronic states, 3 runs (96 to 109 atoms): 30 to 465 s each on 16 vCPUs (AMD EPYC).", "r²SCAN+rVV10 single point on a slab in our DFT code, with a search for lower electronic states, 2 runs (96 to 109 atoms): 206 to 1,435 s each on 16 vCPUs (AMD EPYC, Intel Xeon).", "optB88-vdW single point on a slab in our DFT code, with a search for lower electronic states, 2 runs (96 to 109 atoms): 52 to 89 s each on 16 vCPUs (AMD EPYC).", "RPBE single point on a slab in our DFT code, with a search for lower electronic states, 2 runs (96 to 109 atoms): 39 to 57 s each on 16 vCPUs (AMD EPYC).", "searches for saddles and their ends with a learned potential, and not DFT (109 atoms): 14 s on one shared H100.", "rev-vdW-DF2 force constants of an adsorbate by finite differences in our DFT code, 3 runs (109 atoms): 575 to 1,879 s each on 16 vCPUs (AMD EPYC, Intel Xeon)."]}